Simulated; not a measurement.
{"formula": "MgAg2Ga2", "space_group": "R-3m", "property": "orbital make-up of the electronic states", "method": {"name": "r²SCAN, with Löwdin's projections of the states", "program": "our DFT code", "known_error": "In our tests on 61 crystals, our DFT code and VASP agreed within 0.05 eV on a centre and 1 point on a share nine times in ten, but another choice of orbitals often changes a share by 10 to 60% of itself, and typically moves a centre by 0.1 eV, or by 0.3 for an early metal's d and 0.7 for a metal's p."}, "notes": ["Our DFT code projects the states on free atoms' orbitals, made orthogonal by Löwdin's method, and our own script averages over energy, so counts and shares are approximate.", "A shell's centre is the mean energy of the middle 80% of its filled states, over all its element's atoms, and its marks are the means around their 10% and 90% points. Its count includes its share of the bonds, so a formally empty shell has one too.", "Energies are from the Fermi level, and states are counted down to −12 eV, or −17 for Ga 4s and Ga 4p. A shell may have gaps between its marks, so its centre is a mean and needn't be a level. Weight in a distant band can pull a mark far out, and the centre too.", "Densities of states are of both spins, and are converged to about 5%, except beside narrow peaks and in dips. Those at the Fermi level are averaged over about 0.1 eV, so beside a steep edge they take in its tail.", "The rest of the states lies in shells that aren't named, such as most elements' outer s, or in no orbital, as between the atoms. Most metals' empty p shells aren't projected on, so their neighbours' counts and shares take in part of that weight."], "structure": {"cell": {"a": 4.543, "c": 14.888}, "sites": [["Mg", "3a", 0, 0, 0], ["Ag", "6c", 0, 0, 0.2112], ["Ga", "6c", 0, 0, 0.4099]], "relaxed_in": "r²SCAN", "starting_structure": "a calculated one from the Alexandria database"}, "values": {"filled_shells": {"Ag 4d": {"electrons_per_atom": 9.8, "centre_eV": -5.36, "lower_mark_eV": -6.3, "upper_mark_eV": -4.2}, "Ga 4s": {"electrons_per_atom": 1.5, "centre_eV": -6.19, "lower_mark_eV": -9.2, "upper_mark_eV": -1.2}, "Ga 4p": {"electrons_per_atom": 2.6, "centre_eV": -3.43, "lower_mark_eV": -7.3, "upper_mark_eV": -0.6}}, "states_at_the_fermi_level_per_eV_per_atom": 0.27, "mean_states_per_eV_per_atom_in_ranges_from_the_fermi_level": {"−1.5 to 0 eV": 0.3, "−0.3 to 0 eV": 0.29, "0 to 0.3 eV": 0.28, "0 to 1.5 eV": 0.3}, "shares_at_the_fermi_level_percent": {"Ga 4p": 57, "Ga 4s": 17, "Ag 4d": 8, "the rest": 17}, "states_at_the_fermi_level_per_eV_per_atom_of_its_element": {"Ag 4d": 0.056, "Ga 4s": 0.12, "Ga 4p": 0.39}}, "ground_state": {"method": "r²SCAN", "program": "our DFT code", "energy_above_hull_meV_per_atom": 98, "magnetic_order": "none"}, "notes_on_the_results": {"notes": ["Within 1.5 eV of the Fermi level the density of states, per eV and atom and averaged over about 0.1 eV, is highest (0.35) at the upper end of that range. Within 1.5 eV of the Fermi level it is lowest (0.25) at +0.70 eV."]}, "run_times": {"this_property": ["Our DFT code, r²SCAN single point with density of states (5 atoms, 9×9×9 k-mesh, 17×17×17 k-mesh for the density of states): 9 s on 16 vCPUs (Intel Xeon)."]}}